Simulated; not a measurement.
{"formula": "Mg2InTaO6", "space_group": "R3", "property": "surface energy and band edges", "of": {"face": "(1 0 -1 4)", "terminations": ["O, with O at 0.71 Å and O at 0.80 Å beneath it as cut", "O, with 2 O at 0.80 Å beneath it as cut"]}, "method": {"name": "r²SCAN on a slab", "program": "dft"}, "notes": ["The cut parts a slightly buckled plane of atoms, and a face that ends in the whole plane can have very different values.", "The cut breaks 10.0 Mg–O (2.07 to 2.21 Å), 7.5 In–O (2.09 to 2.27 Å) and 2.5 Ta–O (2.06 Å) bonds per nm², for the two new faces together.", "The slab's two sides differ, so its energy and stress are their means, and any pair of numbers is in the order of the terminations.", "The slab is bare and stoichiometric. A learned potential (PET-OMat) chose its cut.", "The values leave out spin–orbit coupling.", "The remaining notes are on the crystal's structure and ground state.", "In a wide-gap oxide of Ti, V, Nb, Ta, Mo or W, the gap in r²SCAN is typically 0 to 15% below the measured edge of absorption, by our tests."], "caution": "Some of these results are doubtful; see the notes after them.", "structure": {"cell": {"a": 5.241, "c": 14.131}, "sites": [["Mg", "3a", 0, 0, 0], ["Mg", "3a", 0, 0, 0.5003], ["In", "3a", 0, 0, 0.2135], ["Ta", "3a", 0, 0, 0.7071], ["O", "9b", 0.009, 0.7143, 0.6087], ["O", "9b", 0.0275, 0.3421, 0.7699]], "relaxed_in": "r²SCAN", "starting_structure": "a calculated one, made by putting other elements into a structure from the Materials Project or the Crystallography Open Database and relaxing it with the learned potential PET-OMat", "slab": {"atoms": 60, "thickness_A": 16.7, "surface_cell": {"a": 5.24, "b": 7.67, "gamma": 90.0}}}, "values": {"mean_surface_energy_J_per_m2": null, "ionisation_energy_eV": null, "electron_affinity_eV": null}, "ground_state": {"method": "r²SCAN", "program": "dft", "energy_above_hull_meV_per_atom": 21, "magnetic_order": "none"}, "notes_on_the_results": {"notes": ["As cut, the slab has an electric field inside, from a polar cut or from charge that passes between its sides, and it wasn't relaxed. Another termination of this face needn't have one. Such a field tilts a slab's levels, and makes its energy depend on its thickness. So its figures are unreliable, and none is given as a value."], "on_the_method": {"known_error": "None applies, since it gives no value."}}, "run_times": {"this_property": ["The learned potential PET-OMat, first guess at the structure, which DFT may not use (10 atoms): 10 s on 4 vCPUs (AMD EPYC).", "The learned potential PET-OMat, screening and relaxations of candidate slabs, 6 runs (at most 128 atoms): from 86 s (1 face) to 8.8 min (14 faces) on 16 vCPUs, summing to 20 min.", "r²SCAN single point, 19 runs: from 14 s (40 atoms, 12 k-points, cell with vacuum) to 5.6 min (90 atoms, 55 k-points, cell with vacuum) on 16 vCPUs, summing to 25 min.", "r²SCAN single point, 8 runs: from 6 s (10 atoms, 108 k-points) to 25 s (20 atoms, 63 k-points) on 4 vCPUs (AMD EPYC), summing to 89 s.", "r²SCAN relaxation in a fixed cell, 2 runs (9 k-points, cell with vacuum, 6 steps): 23 s (40 atoms) and 32 s (60 atoms) on 16 vCPUs (AMD EPYC).", "r²SCAN single point with band energies (60 atoms, 12 k-points, bands at 29 k-points, cell with vacuum): 57 s on 16 vCPUs (AMD EPYC).", "r²SCAN single point with band energies (10 atoms, 4×4×4 k-mesh, bands at 1 k-point): 5 s on 4 vCPUs (AMD EPYC).", "HSE06 single point with band energies (10 atoms, 4×4×4 k-mesh, bands at 3 k-points): 16 s on 16 vCPUs (AMD EPYC).", "HSE06 single point (40 atoms, 6 k-points, cell with vacuum): 70 s on 16 vCPUs (Intel Xeon).", "Together these used 13 vCPU-hours.", "These runs were for 7 cuts of its faces together."]}}